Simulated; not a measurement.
{"fragment": "CCH2CHCCCH2CHC", "formula": "C8H6", "face": "Ir(111)", "about": "Part of a network of reactions for the thermal atomic layer deposition of Ir on itself. The slab was cut from the crystal at rev-vdW-DF2's lattice (a = 3.859 Å), and is 11.1 Å thick, with its lowest 67% of atoms held. In rev-vdW-DF2's tests of this slab with Cl, CO and an adatom, a finer k-mesh than the energies' moved an energy of adsorption by up to 0.02 eV (1.0%), a wider cell (where the site was the same) by 0.05 eV (2.3%), and more held layers by 0.06 eV (2.9%), where the percentages are of those energies' mean size.", "method": "Plane-wave PAW DFT. rev-vdW-DF2 made the structures and vibrations, from starts that learned potentials proposed, and r²SCAN+rVV10, optB88-vdW and RPBE are single points on those structures. optB88-vdW is close kin to rev-vdW-DF2, so their agreement shows little, and RPBE has no dispersion, so it binds large fragments too weakly. A star marks what is adsorbed. Each fragment is alone in its cell on a clean face, where a film that grows is crowded and rough. Energies are electronic, with no zero-point energy unless they say so. The slab is Ir96, with its lowest 64 atoms held, in a cell of 1.03 nm² by 27.5 Å, with a dipole correction. Its k-mesh is 2×2 shifted for structures and 3×3 shifted for energies, which are extrapolated from a Gaussian smearing of 0.2 eV. Each energy had a search for lower electronic states. rev-vdW-DF2's also tested for a magnet, and the other methods have spin only where it found one. Free molecules and solids were relaxed in rev-vdW-DF2 too, in cells and meshes of their own, and each method has one cutoff for them and the slab. Atoms count as bonded within 1.22 times the sum of their covalent radii plus 0.1 Å, and hollows of different stacking aren't told apart. Wavenumbers are with the slab held still, so by the reduced mass the stretch of a bond to one of its atoms is too low, by up to about half where that atom is much the lighter.", "search": "The learned potential PET-MAD relaxed 112 starts, which were made by docking it at random sites. It then tried 96 changes to the lowest. Another learned potential relaxed 144 more starts. DFT relaxed 3 of the proposed structures.", "known_errors": ["Against 9 binding energies of H, O and small molecules on Ru, Rh and Ir, derived from measurements, the mean absolute error was 0.33 eV (29% of the mean size) in rev-vdW-DF2, 0.49 (43%) in r²SCAN+rVV10, 0.33 (29%) in optB88-vdW and 0.29 (25%) in RPBE. In rev-vdW-DF2, all of them were too strong. RPBE's error is mostly that of NH₃ and two alkanes, which it binds too weakly or not at all. In rev-vdW-DF2, 7 differences between them of over 0.2 eV (0.61 on average) were 25% off, and 100% had the right sign. So rev-vdW-DF2 missed our pass mark (0.2 eV and 25%, with differences under 50% off and 85% right in sign). Trends between faces are barely tested. No measured case had a halogen, a precursor or a large ligand, or was on Mo or a compound.", "A random 75 early fragments were searched again, about three times as hard and from another seed. In rev-vdW-DF2 that found a state over 0.1 eV lower (3% of a mean formation energy) in 6 of them, by at most 0.8 eV. The larger ones among them had had about 50 to 65 starts on PET-MAD, where later ones have 112."], "first_starts_that_became_something_else_on_PET-MAD": {"cyclo[CCH(CCCH2CHC)CH2]*": 6, "cyclo[C(CHCH2C)CCH2CHC]*": 4, "[C][CH][CH2][C][C]1[C]2[CH2][CH]12*": 2, "CHCCH2CCCHCH2C*": 2, "others": 4}, "formation_energy_eV": {"reaction": "8 CH4(g) → CCH2CHCCCH2CHC* + 13 H2(g)", "rev-vdW-DF2": 6.91, "r²SCAN+rVV10": 7.59, "optB88-vdW": 7.23, "RPBE": 9.83, "range": "2.92 eV, 37% of their mean size (0.68 eV without RPBE)", "signs": "agree"}, "in_rev-vdW-DF2": {"bonded": "C to 3 Ir (×2); C to 1 Ir (×2); C to 2 Ir (×2)", "bonds_to_the_slab_Å": {"C1–Ir(s)": [1.94, 2.02, 2.15], "C2–Ir(s)": [2.25], "C7–Ir(s)": [2.12, 2.12], "C8–Ir(s)": [2.03, 2.33], "C9–Ir(s)": [2.19], "C14–Ir(s)": [1.99, 2.0, 2.08]}, "own_bonds_Å": {"C1–C2": 1.42, "C2–C4": 1.51, "C4–C7": 1.51, "C7–C8": 1.42, "C8–C9": 1.47, "C9–C11": 1.54, "C11–C14": 1.51}, "bader_charge_e": -0.87, "bader_charges_e": {"C1": -0.38, "C2": -0.05, "C4": 0.07, "C7": -0.2, "C8": -0.19, "C9": -0.07, "C11": 0.07, "C14": -0.37}, "work_function_eV": {"clean": 5.75, "with_it": 4.48}, "d_band_centre_of_the_bonded_atoms_when_clean_eV": -2.13, "largest_move_of_a_slab_atom_Å": 0.3, "wavenumbers_cm-1": "191 199 215 296 306 335 387 412 438 451 468 487 501 526 578 660 711 813 841 885 903 930 963 981 1068 1092 1122 1139 1162 1199 1228 1271 1354 1368 1393 1394 2885 2933 2951 2983 3003 3057", "poses_and_their_eV_above_it_on_the_structures_mesh": [["C to 3 Ir (×2); C to 1 Ir (×2); C to 2 Ir (×2)", 0.0], ["C to 3 Ir (×2); C to 1 Ir (×2); C to 2 Ir", 0.05], ["C to 3 Ir (×2); C to 1 Ir (×2); C to 2 Ir", 0.23]], "structure_Å": "C1 0.00 0.00 1.36; C2 -1.02 0.35 2.28; H3 -0.96 1.26 2.88; C4 -1.73 -0.87 2.83; H5 -1.19 -1.23 3.73; H6 -2.77 -0.66 3.13; C7 -1.68 -1.92 1.74; C8 -2.31 -3.18 1.65; C9 -3.59 -3.65 2.19; H10 -4.16 -2.89 2.74; C11 -3.85 -5.10 2.64; H12 -3.00 -5.59 3.14; H13 -4.73 -5.14 3.30; C14 -4.16 -5.68 1.28; Ir(s) -0.15 -1.71 0.29; Ir(s) -1.57 0.80 0.14; Ir(s) 1.28 0.67 0.07; Ir(s) -2.90 -1.62 0.03; Ir(s) -1.43 -4.07 0.06; Ir(s) -4.27 -3.95 0.14; Ir(s) -2.81 -6.44 0.04; Ir(s) -5.62 -6.35 0.10"}, "run_times": ["a search for a fragment's poses with the learned potential PET-MAD (110 atoms): 613 s on 16 vCPUs (AMD EPYC).", "relaxations with a learned potential, and not DFT (110 atoms): 17 s on one shared H100.", "rev-vdW-DF2 relaxation of a slab, 4 runs (96 to 110 atoms): 58 to 172 s each on 16 vCPUs (AMD EPYC).", "rev-vdW-DF2 single point on a slab, with a search for lower electronic states, 4 runs (96 to 110 atoms): 30 to 746 s each on 16 vCPUs (AMD EPYC).", "r²SCAN+rVV10 single point on a slab, with a search for lower electronic states, 2 runs (96 to 110 atoms): 206 to 383 s each on 16 vCPUs (AMD EPYC).", "optB88-vdW single point on a slab, with a search for lower electronic states, 2 runs (96 to 110 atoms): 52 to 103 s each on 16 vCPUs (AMD EPYC).", "RPBE single point on a slab, with a search for lower electronic states, 2 runs (96 to 110 atoms): 39 to 97 s each on 16 vCPUs (AMD EPYC).", "rev-vdW-DF2 force constants of an adsorbate by finite differences in the DFT code, 3 runs (110 atoms): 731 to 917 s each on 16 vCPUs (AMD EPYC)."]}